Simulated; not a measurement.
{"formula": "FePt2Ag", "space_group": "P4/mmm", "property": "magnetic moments under pressure", "method": {"name": "r²SCAN, from cells of slightly less and more volume with the shape and atoms relaxed, at 0 K", "program": "dft", "known_error": "In our tests of r²SCAN on three strongly magnetic metals, the net moment's fall with pressure was within 12% of the measured one in two of them, but three times too small in YFe₂, and in 29 crystals whose d ln m/d ln V was 1 or more, another meta-GGA found no magnetic order in half, and typically differed by a factor of two in the rest."}, "notes": ["The values leave out spin–orbit coupling.", "The remaining notes are on the crystal's structure and ground state.", "r²SCAN puts the magnetic metals Cr, Fe and Co too low in energy beside many of their compounds, so one that has been made can seem unstable, most of all where that element is among its competing phases.", "r²SCAN can give a metal moments that are too large, or that the real one lacks, and can choose the wrong order."], "caution": "The crystal's structure or ground state is in some doubt; see the notes after the results.", "values": {"log_moment_slope_with_log_volume": 0.35, "hydrostatic_bulk_modulus_GPa": 180}, "structure": {"cell": {"a": 2.833, "c": 7.528}, "sites": [["Fe", "1a", 0, 0, 0], ["Pt", "2h", 0.5, 0.5, 0.2216], ["Ag", "1b", 0, 0, 0.5]], "relaxed_in": "r²SCAN", "starting_structure": "a calculated one from the Alexandria database"}, "ground_state": {"method": "r²SCAN", "program": "dft", "energy_above_hull_meV_per_atom": 11, "magnetic_order": "antiferromagnetic", "kind_of_order_is_decided_in_this_method": false}, "notes_on_the_results": {"notes": ["With 2% less and more volume (steps of 0.02 in ln V), and the shape and atoms relaxed, in the same magnetic order, the pressure changes by +3.80 and −3.39 GPa, which is a bulk modulus of 180 GPa. Each 1% of volume changes a by 0.32% and c by 0.36%.", "The integral of the spin density's size, which is 0.94 μB per atom, changes by −0.71% when squeezed and by +0.68% when stretched, so d ln m/d ln V is 0.35.", "The remaining notes are on the crystal's structure and ground state.", "The magnetic order is undecided, since the lowest states are too close to rank with confidence."]}, "run_times": {"this_property": ["r²SCAN relaxation in a fixed cell, 5 runs (8 atoms, 720 k-points, spin-polarised): from 16 s (2 steps) to 49 s (3 steps) on 16 vCPUs (Intel Xeon), summing to 2.4 min."]}}